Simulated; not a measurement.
{"material": "amorphous SiO₂/largely crystalline HfO₂ with an oxide layer of 50% Pm and 50% Sm, at 10.9×10¹⁴ cations/cm²", "family": "thinner and thicker dipole layers between amorphous silica and largely crystalline hafnia", "design": {"dopant": "Pm", "codopant": "Sm", "share": 50, "cations": 12}, "added_cations_1e14_per_cm2": {"Pm": 5.44, "Sm": 5.44}, "method": "Learned potentials made this structure. NEP89 quenched the two films, and PET-MAD relaxed them, and then, with every mass set to 25 u, melted the middle of the stack at 5000 K, held it at 3200 K for 4.5 ps, cooled it to 1400 K in 9 ps and then to 100 K, and relaxed it. r²SCAN in our DFT code at 500 eV (PAW, Γ point, dipole correction) then relaxed it for up to 12 steps, towards 0.12 eV/Å. Atoms tagged 0 stayed where the potentials put them, and those tagged 2 moved as one body. The undoped stacks' and crystalline oxides' values were calculated beforehand in our DFT code, with the same PAW files. A threshold shift is the vacuum step of a blank, which is the same stack with a layer of HfO₂, less this stack's. The learned potential is poor for open 4f shells, so it melted La in place of Pm, and only the DFT relaxation tells the two apart. There Pm is trivalent, with its 4f electrons held in the core, so their levels are left out of the gap. The learned potential is poor for open 4f shells, so it melted Y in place of Sm, and only the DFT relaxation tells the two apart. There Sm is trivalent, with its 4f electrons held in the core, so their levels are left out of the gap. The blank's layer has as many cations as this one. What HSE06 adds to the blank is taken from a blank with eight. No cell was tested for whether bonds still join the silica to the hafnia.", "check_against_measurements": "At this dose the method failed its check. With La, Al and Y, mean shifts from the blank were 0.37 V off, where predicting no shift gives 0.29, though the three came out in the measured order. From the stack with no layer, which wasn't the check's zero, they were 0.20 V off. The measured values were interpolated or scaled from other doses, and the other elements and quantities are unchecked at this one. No measured shift was compared for Pm. No measured shift was compared for Sm.", "limits": "There is no silicon channel, gate metal or fixed charge, and the layer was put at the interface by hand. The potentials have no explicit long-range electrostatics. PET-MAD's energies favour large dipoles more than r²SCAN's do, so it probably exaggerates differences between layers. The slab's free faces can set its gap. The melt's height is fixed by an assumed volume for each oxide, which the added thickness mostly repeats.", "note": "This is one small glass. Its step scatters from glass to glass by 0.6 to 1.2 V, depending on the layer, so only the mean of many is a prediction. A state's shares are as our DFT code divides it among the atoms, and another division would give other shares.", "caution": "Some of these results are doubtful; see the notes after them.", "zero_of_the_shifts": "The blank only adds HfO₂ to HfO₂, which should shift nothing, yet its vacuum step lies 0.41 ± 0.05 V from that of the stack with no layer, for an unknown cause. So the zero of these shifts is unsure by about that much, and those from the blank were mostly more negative than the measured ones.", "threshold_shift_of_all_cells_V": {"mean": -0.766, "standard_error": 0.071, "cells": 128, "mean_from_the_stack_with_no_layer": -0.356}, "r2SCAN": {"vacuum_step_hafnia_less_silica_eV": -1.891, "slab_gap_eV": 3.765, "highest_filled_state_shares": {"O": 0.95, "Si": 0.02, "Hf": 0.0, "Sm": 0.01, "Pm": 0.02}, "lowest_empty_state_shares": {"O": 0.44, "Si": 0.0, "Hf": 0.55, "Sm": 0.01, "Pm": 0.0}, "threshold_shift_V": 0.177, "largest_force_left_eV_per_angstrom": 0.1, "dopants": {"Pm": {"effective_coordination_number": 5.07, "oxygen_bond_angstrom": 2.376, "share_of_its_oxygens_on_Si": 0.36, "share_of_its_oxygens_on_Hf": 0.57}, "Sm": {"effective_coordination_number": 4.59, "oxygen_bond_angstrom": 2.298, "share_of_its_oxygens_on_Si": 0.44, "share_of_its_oxygens_on_Hf": 0.52}}, "Si_O_Si_bridges": 40, "oxygens_on_one_Si": 16, "O_O_bonds": 0}, "structure_from_the_learned_potentials": {"cell_angstrom": [10.5, 10.5, 31.0], "elements": "O Si Si O O Si Si O O Si O O O O O O Si Si O O O O O Si O O O O O Si O O Si Si Si O O O O O Si O Si O O Si O Si O O O O O O Si Si Si O Si O Si O O O O O Si Si Si O O O O O O O Hf O O Hf Hf O Hf O Hf O O Hf O O O Hf O O Hf O Hf O O Hf O O O O Hf O O O Hf Hf O O O Hf O Hf O Hf O O O Hf O Hf O Hf O O O Hf O O Hf O O Hf O Hf O O O Hf O O O O O O O O O Sm O Sm Sm Pm Sm Sm O O O O Pm Pm Pm O O Sm O Pm O Pm O O", "tags": "011101101001001000001100111100000101100011010011010001100011010011011000122121121211212112122221111211222212211222212111211221121211122122112122111111111111111111111111111111", "positions_angstrom": [[3.617, 1.126, 7.406], [7.185, 1.961, 11.094], [7.65, 3.901, 13.375], [8.201, 0.929, 10.295], [2.63, 7.328, 5.58], [9.951, 9.953, 14.345], [5.286, 5.123, 12.163], [6.095, 4.151, 5.816], [9.581, 9.076, 15.661], [1.507, 3.139, 6.202], [9.418, 0.23, 6.033], [1.337, 7.936, 9.746], [2.141, 4.634, 5.963], [0.182, 6.115, 6.025], [6.274, 2.8, 10.091], [10.441, 2.784, 5.87], [6.279, 2.517, 6.007], [1.749, 6.162, 6.356], [7.219, 9.412, 6.885], [8.988, 1.961, 7.956], [2.517, 7.976, 12.446], [4.191, 6.022, 12.956], [2.459, 2.173, 5.306], [8.832, 9.543, 6.986], [0.224, 1.323, 9.81], [0.568, 9.272, 13.409], [9.298, 7.992, 10.707], [5.499, 5.78, 10.658], [9.32, 8.074, 6.59], [2.61, 7.685, 8.675], [4.846, 8.746, 6.346], [6.202, 2.205, 7.606], [6.778, 5.261, 6.807], [1.055, 1.076, 16.213], [9.443, 6.507, 6.961], [6.312, 0.906, 11.937], [4.796, 3.592, 12.285], [1.699, 2.822, 7.797], [9.465, 6.393, 8.593], [7.808, 2.2, 5.555], [2.882, 6.776, 13.518], [5.518, 8.247, 11.282], [3.26, 8.761, 6.123], [1.642, 5.724, 13.748], [5.09, 1.649, 5.29], [9.194, 1.832, 6.331], [2.826, 1.684, 9.906], [1.983, 9.499, 12.628], [9.324, 9.931, 8.484], [0.234, 5.729, 10.774], [3.969, 6.852, 8.989], [2.619, 8.9, 7.6], [6.53, 4.688, 8.307], [1.702, 10.372, 11.32], [1.499, 1.396, 10.807], [3.077, 2.262, 8.433], [6.088, 8.315, 7.252], [6.265, 6.781, 6.762], [10.37, 7.046, 9.911], [9.154, 4.373, 13.85], [3.602, 1.123, 5.775], [1.276, 2.531, 11.905], [8.343, 5.433, 6.462], [1.749, 6.509, 7.963], [8.029, 2.977, 12.036], [0.176, 0.549, 17.469], [5.746, 3.326, 8.684], [9.359, 0.922, 9.125], [5.238, 7.29, 10.019], [5.972, 8.356, 8.885], [3.092, 10.142, 5.272], [4.138, 3.494, 8.533], [4.077, 7.017, 21.778], [0.292, 7.887, 23.704], [0.341, 9.638, 25.659], [3.047, 9.668, 19.965], [1.707, 9.636, 24.184], [0.534, 7.765, 20.211], [4.871, 9.188, 16.921], [6.956, 2.63, 24.202], [9.542, 7.527, 21.619], [5.545, 0.884, 23.714], [7.189, 9.505, 19.597], [2.536, 1.748, 19.088], [9.548, 4.38, 25.294], [9.295, 9.419, 22.019], [8.4, 9.634, 25.724], [0.482, 4.283, 21.497], [0.16, 0.859, 14.862], [8.067, 4.379, 23.916], [5.694, 0.431, 19.503], [6.956, 6.13, 24.202], [3.143, 9.634, 25.718], [8.402, 6.134, 25.724], [1.707, 2.635, 24.181], [6.423, 9.517, 21.861], [5.951, 7.402, 21.433], [3.011, 6.629, 19.62], [7.593, 6.297, 22.227], [6.959, 9.632, 24.198], [1.667, 2.692, 22.038], [1.809, 9.707, 22.117], [5.586, 2.63, 25.675], [5.54, 4.379, 23.716], [1.706, 6.136, 24.184], [2.822, 7.887, 23.9], [8.162, 7.76, 20.17], [8.07, 7.882, 23.911], [9.546, 7.882, 25.294], [1.268, 6.293, 18.659], [4.089, 1.797, 21.325], [5.542, 7.875, 23.715], [8.4, 2.629, 25.728], [9.548, 0.883, 25.293], [5.587, 6.128, 25.675], [3.823, 9.523, 15.213], [0.29, 4.385, 23.702], [5.853, 0.999, 21.472], [5.674, 8.102, 19.551], [6.758, 2.677, 22.094], [0.343, 2.636, 25.66], [2.783, 3.33, 17.882], [6.708, 3.027, 14.401], [4.289, 4.384, 25.296], [5.585, 9.632, 25.665], [2.466, 8.043, 21.072], [7.52, 1.483, 17.035], [2.824, 0.884, 23.898], [1.823, 7.91, 17.639], [4.289, 7.883, 25.296], [1.458, 6.062, 22.042], [9.966, 6.57, 17.671], [2.272, 0.91, 20.954], [2.82, 4.388, 23.9], [0.342, 6.134, 25.66], [9.534, 0.858, 21.831], [0.295, 0.89, 23.702], [4.29, 0.882, 25.295], [0.29, 0.906, 20.379], [9.358, 2.996, 21.622], [8.073, 0.882, 23.908], [7.682, 4.336, 21.326], [3.144, 2.635, 25.711], [3.143, 6.137, 25.715], [3.102, 10.374, 13.468], [9.443, 5.45, 20.716], [2.445, 0.168, 16.223], [7.995, 0.766, 20.478], [8.936, 4.053, 17.2], [4.275, 4.378, 18.653], [5.497, 0.011, 14.708], [7.373, 10.195, 15.912], [6.781, 5.208, 12.888], [3.958, 0.264, 18.222], [8.119, 5.83, 18.566], [9.164, 2.099, 18.58], [0.427, 4.457, 12.333], [4.97, 1.735, 13.343], [8.476, 10.138, 13.698], [3.377, 7.595, 14.876], [1.285, 2.677, 16.411], [7.598, 3.778, 19.43], [7.606, 9.161, 11.534], [3.862, 4.636, 20.977], [0.016, 4.831, 15.853], [4.227, 2.265, 16.96], [1.44, 4.327, 19.693], [10.366, 8.869, 17.662], [1.996, 5.137, 17.158], [4.464, 6.917, 17.766], [8.113, 9.383, 17.9], [6.282, 3.449, 16.91], [6.43, 5.83, 17.26], [5.971, 5.437, 20.668]]}, "structure_after_r2SCAN": {"cell_angstrom": [10.5, 10.5, 31.0], "elements": "O Si Si O O Si Si O O Si O O O O O O Si Si O O O O O Si O O O O O Si O O Si Si Si O O O O O Si O Si O O Si O Si O O O O O O Si Si Si O Si O Si O O O O O Si Si Si O O O O O O O Hf O O Hf Hf O Hf O Hf O O Hf O O O Hf O O Hf O Hf O O Hf O O O O Hf O O O Hf Hf O O O Hf O Hf O Hf O O O Hf O Hf O Hf O O O Hf O O Hf O O Hf O Hf O O O Hf O O O O O O O O O Sm O Sm Sm Pm Sm Sm O O O O Pm Pm Pm O O Sm O Pm O Pm O O", "tags": "011101101001001000001100111100000101100011010011010001100011010011011000122121121211212112122221111211222212211222212111211221121211122122112122111111111111111111111111111111", "positions_angstrom": [[3.617, 1.126, 7.406], [7.162, 1.942, 11.113], [7.595, 3.833, 13.451], [8.198, 0.921, 10.303], [2.63, 7.328, 5.58], [9.927, 9.859, 14.128], [5.298, 5.069, 12.126], [6.095, 4.151, 5.816], [9.613, 9.022, 15.48], [1.507, 3.139, 6.202], [9.418, 0.23, 6.033], [1.32, 7.938, 9.726], [2.141, 4.634, 5.963], [0.182, 6.115, 6.025], [6.327, 2.815, 10.08], [10.441, 2.784, 5.87], [6.279, 2.517, 6.007], [1.749, 6.162, 6.356], [7.219, 9.412, 6.885], [8.988, 1.961, 7.956], [2.468, 7.781, 12.317], [4.173, 5.905, 12.942], [2.459, 2.173, 5.306], [8.832, 9.543, 6.986], [0.22, 1.32, 9.824], [0.52, 9.136, 13.206], [9.266, 8.022, 10.67], [5.515, 5.774, 10.648], [9.32, 8.074, 6.59], [2.61, 7.685, 8.675], [4.846, 8.746, 6.346], [6.202, 2.205, 7.606], [6.778, 5.261, 6.807], [0.974, 1.036, 15.976], [9.443, 6.507, 6.961], [6.258, 0.869, 11.896], [4.822, 3.536, 12.188], [1.699, 2.822, 7.797], [9.465, 6.393, 8.593], [7.808, 2.2, 5.555], [2.811, 6.614, 13.431], [5.532, 8.239, 11.284], [3.26, 8.761, 6.123], [1.584, 5.556, 13.685], [5.09, 1.649, 5.29], [9.194, 1.832, 6.331], [2.847, 1.642, 9.887], [1.951, 9.312, 12.458], [9.324, 9.931, 8.484], [0.214, 5.742, 10.761], [3.969, 6.852, 8.989], [2.619, 8.9, 7.6], [6.53, 4.688, 8.307], [1.75, 10.225, 11.16], [1.533, 1.281, 10.776], [3.077, 2.262, 8.433], [6.088, 8.315, 7.252], [6.265, 6.781, 6.762], [10.346, 7.067, 9.908], [9.092, 4.304, 13.947], [3.602, 1.123, 5.775], [1.373, 2.344, 11.95], [8.343, 5.433, 6.462], [1.749, 6.509, 7.963], [8.016, 2.908, 12.11], [0.029, 0.641, 17.233], [5.746, 3.326, 8.684], [9.355, 0.92, 9.127], [5.243, 7.286, 10.02], [5.972, 8.356, 8.885], [3.092, 10.142, 5.272], [4.138, 3.494, 8.533], [4.121, 6.878, 21.624], [0.364, 7.687, 23.563], [0.413, 9.438, 25.518], [3.075, 9.502, 19.826], [1.779, 9.437, 24.043], [0.568, 7.557, 20.135], [4.838, 8.921, 16.751], [7.028, 2.43, 24.062], [9.544, 7.353, 21.534], [5.616, 0.685, 23.573], [7.244, 9.332, 19.46], [2.521, 1.605, 18.926], [9.62, 4.181, 25.154], [9.322, 9.25, 21.917], [8.472, 9.434, 25.583], [0.53, 4.103, 21.349], [0.113, 0.791, 14.605], [8.139, 4.18, 23.775], [5.749, 0.233, 19.398], [7.028, 5.931, 24.061], [3.214, 9.435, 25.578], [8.474, 5.934, 25.583], [1.779, 2.436, 24.041], [6.452, 9.331, 21.712], [6.001, 7.225, 21.28], [3.063, 6.45, 19.48], [7.64, 6.109, 22.094], [7.031, 9.432, 24.057], [1.677, 2.474, 21.889], [1.867, 9.536, 21.984], [5.658, 2.43, 25.534], [5.612, 4.18, 23.575], [1.778, 5.937, 24.043], [2.894, 7.687, 23.759], [8.172, 7.603, 20.098], [8.142, 7.682, 23.77], [9.618, 7.683, 25.153], [1.296, 6.144, 18.517], [4.128, 1.6, 21.162], [5.614, 7.676, 23.575], [8.472, 2.43, 25.587], [9.62, 0.684, 25.152], [5.658, 5.929, 25.534], [3.712, 9.349, 15.108], [0.362, 4.186, 23.562], [5.892, 0.822, 21.345], [5.727, 7.892, 19.364], [6.832, 2.48, 21.957], [0.415, 2.436, 25.519], [2.788, 3.193, 17.726], [6.65, 2.985, 14.482], [4.361, 4.184, 25.156], [5.657, 9.433, 25.524], [2.5, 7.885, 20.936], [7.425, 1.354, 17.069], [2.896, 0.684, 23.757], [1.964, 7.769, 17.564], [4.361, 7.683, 25.156], [1.612, 5.813, 21.902], [10.064, 6.456, 17.441], [2.306, 0.744, 20.783], [2.892, 4.189, 23.759], [0.414, 5.934, 25.52], [9.606, 0.683, 21.669], [0.367, 0.69, 23.561], [4.362, 0.683, 25.154], [0.32, 0.66, 20.186], [9.4, 2.802, 21.405], [8.145, 0.683, 23.767], [7.7, 4.157, 21.166], [3.215, 2.436, 25.57], [3.215, 5.937, 25.575], [3.043, 10.17, 13.346], [9.483, 5.277, 20.619], [2.278, -0.011, 16.077], [8.053, 0.584, 20.332], [9.054, 3.9, 17.177], [4.294, 4.175, 18.538], [5.369, -0.102, 14.655], [7.343, 10.091, 15.777], [6.764, 5.137, 12.899], [4.028, 0.114, 18.058], [8.109, 5.75, 18.373], [9.072, 1.984, 18.491], [0.295, 4.286, 12.25], [4.721, 1.633, 13.273], [8.447, 10.014, 13.48], [3.244, 7.448, 14.786], [1.36, 2.608, 16.113], [7.545, 3.626, 19.278], [7.567, 9.219, 11.406], [3.838, 4.614, 20.772], [0.064, 4.688, 15.78], [4.217, 2.161, 16.748], [1.498, 4.192, 19.56], [10.506, 8.856, 17.506], [2.037, 5.008, 17.03], [4.461, 6.79, 17.66], [8.143, 9.131, 17.762], [6.221, 3.308, 16.875], [6.347, 5.634, 17.079], [5.983, 5.265, 20.565]]}, "notes_on_the_results": {"known_limit": "Where our DFT code holds a lanthanide's 4f shell in the core, it uses pslibrary's PAW files with an added f projector. That projector was set by agreement with VASP, so a repeat in VASP isn't wholly independent. "}, "run_times": ["melt and quench of 2 cells with the learned potential PET-MAD, 64 runs (174 atoms): 3,325 to 5,804 s each on 4 vCPUs (AMD EPYC, Intel Xeon).", "r²SCAN relaxation in our DFT code, 128 runs (174 atoms): 193 to 1,130 s each on 16 vCPUs (AMD EPYC, Intel Xeon).", "HSE06 single point in our DFT code, 4 runs (174 atoms): 570 to 1,102 s each on 16 vCPUs (AMD EPYC, Intel Xeon)."]}